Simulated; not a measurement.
{"title": "A matched pair for the selective deposition of HfO₂: HfCl₄, with aniline as the inhibitor, on Cu(111) and on fluorinated Al₂O₃", "precursor": "HfCl₄ [hafnium tetrachloride]", "inhibitor": "aniline", "co-reactant": "H₂O [water]", "series": ["Selective deposition: HfCl₄ [hafnium tetrachloride], after aniline, on two surfaces. The first is bare Cu(111), and the second is each member in turn"], "method": "Plane-wave PAW DFT, on periodic slabs. Learned potentials quenched any glass and proposed the poses and paths, and r²SCAN+rVV10 refined the lowest, so it gives the structures, bond lengths and charges. The other functionals' energies are single points on those structures, with hybrids only where the slab has a gap. A lower pose or path may exist, and only a few sorts of first reaction were searched. On a layer those were up to three sorts at what is left of the surface, and one attack on the inhibitor.", "known_errors": "Such calculations failed our test of whether they predict a measured selectivity. A kinetic rule, which we fixed beforehand, turned their energies into a call of growth on one surface, on the other, or with no selectivity. It was right for 22 of 50 published cases (44%), where always saying “no selectivity” is right for 25. Of the 25 selective cases it got 6 and had 3 backwards, and it called 9 of the other 25 selective. Where all the functionals agreed it was right for 19 of 38. On 24 further cases it got 11, as does that same guess. This tests the slabs, the energies and that rule together, and says nothing of any one energy's accuracy. The simpler comparisons of rates that are given here weren't tested themselves, and neither they nor the methods' agreement should be read as a forecast of whether or where a film grows. Each surface is one small, ideal patch, which is taken to stay as it is. A rate is that of the most reactive site that was found, however scarce, so a face with few such sites can seem as reactive as one with many. Steps, grain boundaries, dirt, later reactions, the precursor's decomposition in the gas and the growth of nuclei are left out, so a ratio of first steps' rates isn't a film's selectivity. This method's transition states missed our check against measurements: r²SCAN+rVV10 put 18 of 19, mostly of small molecules on silicon and metals, lower against the gas than experiments do, and was off by 0.38 eV on average (76% of their mean size, or 3.7 decades in a rate at 250 °C), and rev-vdW-DF2 by 0.30 eV (59%). A second check judged r²SCAN+rVV10's mean errors by pass marks that we fixed beforehand. Its measurements are mostly of small molecules, and its desorptions mostly of weakly bound ones, near 200 K. The 55 free-energy barriers to desorption from metals were 22% off, mostly too high, which passes, but is no better than guessing one value for all (rev-vdW-DF2 was 30% off, mostly too low, and misses). Without Au and Ag r²SCAN+rVV10's error is 32%, which would miss. The 31 on bare oxides and graphite were 18% off, which passes (rev-vdW-DF2 was 29% off, and misses). The 20 prefactors of desorption were 1.5 decades off, mostly too high, which only just passes, but is no better than guessing one value for all. The 16 free-energy barriers to a first reaction on metals were 26% off, mostly too low, which misses (rev-vdW-DF2 was 26% off, mostly too low, and misses). The 14 free-energy barriers to a layer's decomposition on metals were 51% off, mostly too high, which misses, and is no better than guessing one value for all (rev-vdW-DF2 was 50% off, and misses). The worst was four times too high, in a perfect layer that left its fragments no free site, and 3 more layers gave no value. The 10 chances that a precursor reacts at a collision were 4.2 decades off, too high in 8, which misses, and is no better than guessing one value for all (rev-vdW-DF2 was 4.0 decades off, too high in 8, and misses). About half of those references are our estimates from the dose that saturates a face, whereas the calculation is for its best site. The 12 chances that H₂ or CH₄ reacts at a collision with a metal were 1.6 decades off, too high in 12, which passes (rev-vdW-DF2 was 1.0 decades off, too high in 10, and passes). The 43 full layers' densities were 27% off, which misses. On metals the outcome was right for 42 of 43 molecules that react on heating, and 18 of 27 that leave whole, which misses. Another 5 of its slowest cases hadn't ended. No rate was checked for a precursor of Mo, Ru or Hf, on a native oxide, or for any precursor on a layer. The fluorinated Al₂O₃ slab isn't in its lowest form. The values here count from the slab as it was prepared, unless they say otherwise.", "definitions": "Energies are electronic ones, in eV, with no zero-point term. A binding energy, a top and a reaction energy count from the surface and the molecule apart, and are negative where they lie lower. A reaction's top is its highest saddle, or what stands in for one, and its products may lie higher still. Its barrier is that top above the whole molecule's bound state, as it's given. No barrier was searched between that state and the gas or a path's start, so the desorption barrier is taken as the binding's size. A reaction's values are those of the site where its path was followed, and its product may lie lower at another. A table of the fastest reaction's rates takes each method's own fastest at each temperature. But on a layer each reaction's way in from the gas was followed too, and gives the top where it's the harder step. A layer's loss counts from the intact layer, with any co-reactant apart. It's that of one of the better-held molecules, so a weaker one may go sooner, and the last ones later. A method that has no value for it is given r²SCAN+rVV10's in the fates. Those and the uptakes are a freshly dosed layer's, before any co-reactant. A star marks what is bound to the surface, and ·H a molecule or ligand that has taken up a hydrogen.", "rates": {"about": "Rates are by transition-state theory, from each named method's energies on r²SCAN+rVV10's structures, with a value for each temperature. The spread is the range of the methods' logarithms. rev-vdW-DF2 and optB88-vdW are close kin, so their agreement shows little. Gases are ideal, with their translation, rigid rotation, symmetry number and spin. Calculated vibrations are r²SCAN+rVV10's harmonic ones, of the whole molecule and of the surface's light atoms that it engages. A small imaginary one counts as real, and any under 50 cm⁻¹ is raised to that. Vibrations from the clean face are r²SCAN+rVV10's harmonic ones for the same sort of state without the inhibitor, so they leave out any entropy that crowding takes. Estimated vibrations come from a rule of ours, which turns a gas's rigid motions into soft vibrations and is fitted to calculated ones, so their prefactors are only typical ones. On 919 calculated states, most of them outside that fit, it misses the free energy's thermal part by 12% on average (about 13-fold in a rate at 280 °C), and by far more with bulky ligands, so it's shifted to match a like calculated state where there is one. Every site is taken to cover 0.2 nm², to match the calculated one, to ignore its neighbours and to trap each molecule that strikes it while it's empty. Desorption follows from that by detailed balance. “At once” marks a constant over kT/h, about 10¹³ s⁻¹, where this theory fails and no spread is given. A reaction's rate is how fast an unreacted site is converted for good, if that were its only reaction. A product can fall back until its by-product leaves, or until a further step uses it up, which is assumed to take a second. Only the time that a site spends unreacted is counted, so a rate can exceed that step's. A layer's group that leaves as a molecule counts as lost only once it's in the gas. An H atom that splits off an arriving molecule on a metal is assumed not to return. The rate includes the wait for a molecule, so it can't exceed the collisions, and methods that all reach that limit may still differ on the barrier. Tunnelling, other conformers and a weakly bound molecule's free gliding are left out, so the spread isn't the whole error. These are single steps on an ideal face, and not rates of growth.", "celsius": [150, 250, 350], "pressures_Pa": {"precursor": 10, "inhibitor": 100, "co-reactant": 100}}, "surfaces": {"Cu(111)": {"is": "bare Cu(111)", "work_function_eV": {"r²SCAN+rVV10": 4.93}}, "fluorinated Al₂O₃": {"is": "amorphous Al₂O₃ with 7.2 F per nm²", "note": "This is one patch of 1.1 nm² of one glass, whose sites differ from each other and from other patches'.", "slab's_band_edges_from_the_vacuum_eV": {"r²SCAN+rVV10": {"highest_filled": -8.38, "lowest_empty": -3.87}, "HSE06-D3(BJ)": {"highest_filled": -9.28, "lowest_empty": -3.71}}}}, "precursor_on_the_clean_surfaces": {"Cu(111)": {"cell": "0.88 nm², 64 atoms before the gas, 4×4 k-points and 510 eV", "whole_molecule": {"held_by": "4 bonds between its Hf and the face's Cu and 3 bonds between its Cl and the face's Cu", "shortest_distances_Å": {"its Hf to the face's Cu": 2.51, "its Cl to the face's Cu": 2.43}, "its_most_stretched_bond": "Hf–Cl, by 8%", "bader_charge_of_the_bound_molecule_e": -0.3, "binding_energy_eV": {"r²SCAN+rVV10": -1.24, "rev-vdW-DF2": -0.72, "optB88-vdW": -0.78, "spread": "0.52 eV (42%)"}, "vibrations": "calculated", "desorption": {"log10_prefactor_per_second_at_250_C": 16.5, "log10_rate_constant_per_second": {"r²SCAN+rVV10": [3.0, 5.6, 7.4], "rev-vdW-DF2": [9.2, 10.6, 11.6], "optB88-vdW": [8.5, 10.1, 11.1], "spread": [6.2, 5.0, 4.2]}}}, "fastest_reaction_by_r²SCAN+rVV10_at_250_C": {"equation": "HfCl₄ → HfCl₃* + Cl*", "doubts": ["Some of these results are doubtful; see the notes after them."], "sort": "scission of its Hf–Cl bond", "lengths_at_its_top_Å": {"Hf–Cl, parting": 2.95}, "bader_charge_of_the_gas's_atoms_at_its_end_e": -0.21, "reaction_energy_eV": {"r²SCAN+rVV10": -1.19, "rev-vdW-DF2": -0.71, "optB88-vdW": -0.77, "spread": "0.48 eV (40%)"}, "vibrations": "calculated", "log10_prefactor_per_second_at_250_C": 12.8, "notes_on_the_results": {"doubts": ["By r²SCAN+rVV10 at 250 °C its product mostly falls back, so its rate rests on the assumed further step, and would be higher if that is quicker, as when its parts move apart on the metal or one of them desorbs."]}}}, "fluorinated Al₂O₃": {"doubts": ["Some of these results are doubtful; see the notes after them."], "whole_molecule": {"held_by": "1 bond between its Hf and the face's F, 1 bond between its Hf and the face's O and 1 bond between its Cl and the face's Al", "shortest_distances_Å": {"its Hf to the face's F": 2.21, "its Hf to the face's O": 2.29, "its Cl to the face's Al": 2.8}, "its_most_stretched_bond": "Hf–Cl, by 7%", "bader_charge_of_the_bound_molecule_e": -0.04, "binding_energy_eV": {"r²SCAN+rVV10": -1.58, "rev-vdW-DF2": -1.13, "optB88-vdW": -1.41, "HSE06-D3(BJ)": -1.68, "ωB97M-V": -1.74, "spread": "0.61 eV (39%)"}, "vibrations": "calculated", "desorption": {"log10_prefactor_per_second_at_250_C": 17.9, "log10_rate_constant_per_second": {"r²SCAN+rVV10": [0.3, 3.7, 6.0], "rev-vdW-DF2": [5.7, 8.1, 9.6], "optB88-vdW": [2.4, 5.4, 7.4], "HSE06-D3(BJ)": [-0.8, 2.8, 5.2], "ωB97M-V": [-1.5, 2.2, 4.7], "spread": [7.2, 5.9, 4.9]}}}, "fastest_reaction_by_r²SCAN+rVV10_at_250_C": {"equation": "F* + HfCl₄ → Cl* + HfFCl₃", "doubts": ["Some of these results are doubtful; see the notes after them."], "sort": "a swap of its Cl for the face's F", "lengths_at_its_top_Å": {"Hf–Cl, parting": 2.86, "Hf–F, forming": 1.93, "Cl–Al, forming": 2.15}, "reaction_energy_with_the_by_product_in_the_gas_eV": {"r²SCAN+rVV10": 0.01, "rev-vdW-DF2": 0.02, "optB88-vdW": 0.01, "HSE06-D3(BJ)": -0.03, "ωB97M-V": -0.03, "spread": "0.05 eV"}, "desorption_barrier_of_the_by_product_eV": {"r²SCAN+rVV10": 1.64, "rev-vdW-DF2": 1.32, "optB88-vdW": 1.56, "HSE06-D3(BJ)": 1.64, "ωB97M-V": 1.67, "spread": "0.35 eV (21%)"}, "vibrations": "calculated", "log10_prefactor_per_second_at_250_C": 13.4, "notes_on_the_results": {"doubts": ["Another proposed path, which might be lower, came to nothing in DFT.", "A stretch of its way has no located saddle, and a higher one may lie there.", "Its saddle is very loose, or another motion's."]}}, "other_reactions": [{"equation": "HfCl₄ → HfCl₃* + Cl*", "doubts": ["Some of these results are doubtful; see the notes after them."], "r²SCAN+rVV10": {"reaction_energy_eV": -1.92}, "notes_on_the_results": {"doubts": ["At 250 °C its product mostly falls back.", "Its top has no imaginary vibration among the atoms that were moved, so it's very flat, or needs more of the face to move."]}}], "notes_on_the_results": {"doubts": ["The face has rearranged under the bound molecule, in that 1 of its Al–O bonds parted. The binding includes that, and no barrier to it was searched for."]}}}, "inhibitor_on_the_clean_surfaces": {"Cu(111)": {"cell": "0.88 nm², 64 atoms before the gas, 4×4 k-points and 510 eV", "whole_molecule": {"held_by": "1 bond between its N and the face's Cu", "shortest_distances_Å": {"its N to the face's Cu": 2.21}, "bader_charge_of_the_bound_molecule_e": 0.06, "binding_energy_eV": {"r²SCAN+rVV10": -1.18, "rev-vdW-DF2": -0.86, "optB88-vdW": -0.96, "spread": "0.32 eV (27%)"}, "vibrations": "calculated", "desorption": {"log10_prefactor_per_second_at_250_C": 17.2, "log10_rate_constant_per_second": {"r²SCAN+rVV10": [4.3, 6.8, 8.4], "rev-vdW-DF2": [8.1, 9.8, 11.0], "optB88-vdW": [6.9, 8.9, 10.2], "spread": [3.8, 3.0, 2.6]}}}, "fastest_reaction_by_r²SCAN+rVV10_at_250_C": {"equation": "aniline → NHPh* + H*, by N–H scission", "doubts": ["Some of these results are doubtful; see the notes after them."], "sort": "scission of its N–H bond", "lengths_at_its_top_Å": {"N–H, parting": 1.62}, "bader_charge_of_the_gas's_atoms_at_its_end_e": -0.78, "reaction_energy_eV": {"r²SCAN+rVV10": -0.78, "rev-vdW-DF2": -0.26, "optB88-vdW": -0.29, "spread": "0.52 eV (67%)"}, "vibrations": "calculated", "log10_prefactor_per_second_at_250_C": 12.5, "notes_on_the_results": {"doubts": ["By r²SCAN+rVV10 at 250 °C its H could return within a second, so its rate holds only if that H is carried off.", "Its reaction energy is that of a lower form of the product, to which no way was calculated."]}}, "other_reactions": [{"equation": "aniline → C₆H₆N* + H*, by C–H scission", "r²SCAN+rVV10": {"reaction_energy_eV": -0.48}}]}, "fluorinated Al₂O₃": {"doubts": ["Some of these results are doubtful; see the notes after them."], "whole_molecule": {"held_by": "1 bond between its N and the face's Al", "shortest_distances_Å": {"its N to the face's Al": 2.03}, "its_most_stretched_bond": "N–C, by 5%", "bader_charge_of_the_bound_molecule_e": 0.07, "binding_energy_eV": {"r²SCAN+rVV10": -2.01, "rev-vdW-DF2": -1.87, "optB88-vdW": -2.09, "HSE06-D3(BJ)": -2.12, "ωB97M-V": -2.11, "spread": "0.25 eV (12%)"}, "vibrations": "calculated", "desorption": {"log10_prefactor_per_second_at_250_C": 18.2, "log10_rate_constant_per_second": {"r²SCAN+rVV10": [-4.0, 0.2, 3.1], "rev-vdW-DF2": [-2.4, 1.5, 4.2], "optB88-vdW": [-0.6, 2.4], "HSE06-D3(BJ)": [-5.4, -0.8, 2.2], "ωB97M-V": [-5.3, -0.8, 2.2]}}}, "fastest_reaction_by_r²SCAN+rVV10_at_250_C": {"equation": "F* + aniline → NHPh* + HF", "sort": "condensation of its N–H with the face's F", "lengths_at_its_top_Å": {"H–N, parting": 1.56, "H–F, forming": 1.01, "N–Al, forming": 1.87}, "reaction_energy_with_the_by_product_in_the_gas_eV": {"r²SCAN+rVV10": 0.68, "rev-vdW-DF2": 0.7, "optB88-vdW": 0.57, "HSE06-D3(BJ)": 0.45, "ωB97M-V": 0.55, "spread": "0.25 eV (37%)"}, "desorption_barrier_of_the_by_product_eV": {"r²SCAN+rVV10": 0.43, "rev-vdW-DF2": 0.36, "optB88-vdW": 0.4, "HSE06-D3(BJ)": 0.36, "ωB97M-V": 0.36, "spread": "0.07 eV (16%)"}, "vibrations": "calculated", "log10_prefactor_per_second_at_250_C": 13.0}, "other_reactions": [{"equation": "aniline → NHPh* + H*, by N–H scission", "r²SCAN+rVV10": {"reaction_energy_eV": -0.4}, "notes_on_the_results": {"doubts": ["At 250 °C its product mostly falls back."]}}], "notes_on_the_results": {"doubts": ["The face has rearranged under the bound molecule, in that 1 of its Al–F bonds parted. The binding includes that, and no barrier to it was searched for."]}}}, "inhibitor_layers": {"Cu(111)": {"form": "a layer of C₆H₆N from aniline, held by N–Cu bonds (aniline → C₆H₆N* + ½ H₂)", "height_Å": 6.4, "bonds_to_the_face": {"N–Cu": {"for_each_molecule": 2.0, "mean_Å": 2.04}}, "share_of_the_face_hidden_from_above": 1.0, "widest_opening_from_above_Å": 0.1, "widest_opening_with_one_missing_Å": 1.8, "energy_of_adding_the_first_eV": {"r²SCAN+rVV10": -0.46, "rev-vdW-DF2": -0.1, "optB88-vdW": -0.18, "spread": "0.36 eV (78%)"}, "loss_by_H₂O": {"equation": "C₆H₆N* + H₂O → aniline + OH*", "doubts": ["Some of these results are doubtful; see the notes after them."], "reaction_energy_with_the_by_product_in_the_gas_eV": {"r²SCAN+rVV10": 0.24, "rev-vdW-DF2": 0.18, "optB88-vdW": 0.34, "spread": "0.16 eV (67%)"}, "the_same_with_the_product_settled_to_a_lower_form_which_the_rates_do_not_use_eV": {"r²SCAN+rVV10": 0.1, "rev-vdW-DF2": 0.03, "optB88-vdW": 0.17, "spread": "0.14 eV (140%)"}, "vibrations": "calculated", "log10_rate_per_molecule_per_second": {"r²SCAN+rVV10": [0.7, 0.9, 1.0], "rev-vdW-DF2": [-0.9, -0.4, 0.0], "optB88-vdW": [-0.5, 0.0, 0.3], "spread": [1.6, 1.3, 1.0]}, "notes_on_the_results": {"doubts": ["The layer is crowded, in that its weakest molecule gains 0.6 eV less than a lone one in r²SCAN+rVV10. Any one molecule's loss can relieve that, so a fast loss may only thin the layer."]}}, "notes_on_the_results": {"doubts": ["At 200 °C, with the inhibitor at 100 Pa and what it gives off at 0.1 Pa, this layer's free energy is about 1.2 eV a cell above that of the clean face, by r²SCAN+rVV10 and a lone molecule's thermal terms. So it would fill only with more of the inhibitor, or less of that gas."]}}, "fluorinated Al₂O₃": {"form": "a layer of whole aniline molecules (aniline → aniline*)", "doubts": ["Some of these results are doubtful; see the notes after them."], "molecules_in_the_cell": 1, "molecules_per_nm2": 0.9, "height_Å": 1.7, "bonds_to_the_face": {"N–Al": {"for_each_molecule": 1.0, "mean_Å": 2.03}}, "share_of_the_face_hidden_from_above": 0.36, "widest_opening_from_above_Å": 7.4, "energy_of_adding_the_first_eV": {"r²SCAN+rVV10": -2.0, "rev-vdW-DF2": -1.87, "optB88-vdW": -2.1, "HSE06-D3(BJ)": -2.12, "ωB97M-V": -2.11, "spread": "0.25 eV (12%)"}, "notes_on_the_results": {"doubts": ["The layer that we call full hides 36% of the face, not counting the face's own groups, and has an opening 7.4 Å wide. One more molecule can be added, and only our criterion on its energy stops the layer there."]}}}, "precursor_on_a_full_layer": {"fluorinated Al₂O₃": {"note": "These take the layer as given, though r²SCAN+rVV10 doesn't show it to stay at 250 or 350 °C.", "whole_molecule": {"held_by": "bonding of its Hf to the face's F", "shortest_distances_Å": {"its Hf to the face's F": 2.21}, "height_of_its_Hf_above_the_undisturbed_layer's_highest_heavy_atom_Å": 0.6, "bader_charge_of_the_bound_molecule_e": -0.04, "binding_energy_eV": {"rev-vdW-DF2": -1.1, "optB88-vdW": -1.36, "HSE06-D3(BJ)": -1.47, "ωB97M-V": -1.55}, "vibrations": "estimated", "desorption": {"log10_prefactor_per_second_at_250_C": 18.1, "log10_rate_constant_per_second": {"r²SCAN+rVV10": [1.7, 4.9, 7.0], "rev-vdW-DF2": [5.8, 8.1, 9.7], "optB88-vdW": [2.7, 5.7, 7.7], "HSE06-D3(BJ)": [1.4, 4.6, 6.7], "ωB97M-V": [0.5, 3.9]}}}, "fastest_reaction_by_r²SCAN+rVV10_at_250_C": {"equation": "F* + HfCl₄ → Cl* + HfFCl₃", "sort": "a swap of its Cl for the face's F", "lengths_at_its_top_Å": {"Hf–Cl, parting": 2.49, "Hf–F, forming": 2.15, "Cl–Al, forming": 2.99}, "reaction_energy_with_the_by_product_in_the_gas_eV": {"r²SCAN+rVV10": 0.01, "rev-vdW-DF2": 0.01, "optB88-vdW": 0.0, "HSE06-D3(BJ)": -0.04, "ωB97M-V": -0.03, "spread": "0.05 eV"}, "vibrations": "calculated and from the clean face and estimated", "log10_prefactor_per_second_at_250_C": 13.1}, "other_reactions": [{"equation": "HfCl₄ → HfCl₃* + Cl*", "notes_on_the_results": {"doubts": ["At 250 °C its product mostly falls back."]}}, {"equation": "[C₆H₇N]* + HfCl₄ → [C₆H₇N]·HfCl₄, where the inhibitor's group is in square brackets", "doubts": ["Some of these results are doubtful; see the notes after them."], "r²SCAN+rVV10": {"reaction_energy_with_the_by_product_in_the_gas_eV": 1.12}, "notes_on_the_results": {"doubts": ["It rises to its products, with no saddle.", "In the learned potential its products didn't keep the equation's bonds while they lay together on the surface, so only their energy apart is given.", "Other bonds changed too, or an inhibitor was pushed up, and the energies include that."]}}]}}, "precursor_on_a_layer_with_one_molecule_missing": {"Cu(111)": {"note": "These take the layer as given, though r²SCAN+rVV10 doesn't show it to stay at 350 °C.", "cell": "1.48 nm², with 199 atoms in the slab and its layer, 2×2 k-points and a cutoff of 510 eV", "not_searched": ["The products of scission of its Hf–Cl bond didn't keep their bonds as DFT relaxed them."], "whole_molecule": {"held_by": "no bond or hydrogen bond, going by distances", "shortest_distances_Å": {"its Hf to an inhibitor's H": 3.23}, "height_of_its_Hf_above_the_undisturbed_layer's_highest_heavy_atom_Å": 3.1, "bader_charge_of_the_bound_molecule_e": -0.01, "binding_energy_eV": {"r²SCAN+rVV10": -0.38, "rev-vdW-DF2": -0.32, "optB88-vdW": -0.5, "spread": "0.18 eV (47%)"}, "vibrations": "estimated", "desorption": {"log10_rate_constant_per_second": {"r²SCAN+rVV10": ["at once", "at once", "at once"], "rev-vdW-DF2": ["at once", "at once", "at once"], "optB88-vdW": [11.8, 12.8, "at once"]}}}}, "fluorinated Al₂O₃": "The cell holds one molecule, so this is the clean surface."}}